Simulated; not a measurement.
{"material": "amorphous SiO₂/largely crystalline HfO₂ with an oxide layer of 50% Mo and 50% P", "family": "dipole layers between amorphous silica and largely crystalline hafnia", "design": {"dopant": "Mo", "codopant": "P", "share": 50}, "added_cations_1e14_per_cm2": {"Mo": 3.63, "P": 3.63}, "method": "Learned potentials made this structure. NEP89 quenched the two films, and PET-MAD relaxed them, and then, with every mass set to 25 u, melted the middle of the stack at 5000 K, held it at 3200 K for 4.5 ps, cooled it to 1400 K in 9 ps and then to 100 K, and relaxed it. r²SCAN at 500 eV (PAW, Γ point, dipole correction) then relaxed it for up to 12 steps, towards 0.12 eV/Å. Atoms tagged 0 stayed where the potentials put them, and those tagged 2 moved as one body. The undoped stacks' and crystalline oxides' values were calculated beforehand in the DFT code, with the same PAW files. A threshold shift is the vacuum step of a blank, which is the same stack with a layer of HfO₂, less this stack's. In trials with P alone, no chain of bonds joined the silica to the hafnia in 3 of 16 cells. The shift of such a cell is that of two separate faces with the oxide between them, and not of a bonded gate stack.", "check_against_measurements": "This method missed its check: for six elements, differences between mean shifts were 0.32 V off, where 0.25 was allowed and predicting no change gives 0.44. That supports a large change's direction, and not its size. The other quantities are unchecked. No measured shift was compared for Mo. No measured shift was compared for P.", "limits": "There is no silicon channel, gate metal or fixed charge, and the layer was put at the interface by hand. The potentials have no explicit long-range electrostatics. PET-MAD's energies favour large dipoles more than r²SCAN's do, so it probably exaggerates differences between layers. The slab's free faces can set its gap. The melt's height is fixed by an assumed volume for each oxide, which the added thickness mostly repeats.", "note": "This is one small glass. Its step scatters from glass to glass by 0.6 to 1.2 V, depending on the layer, so only the mean of many is a prediction. A state's shares are as the DFT code divides it among the atoms, and another division would give other shares.", "zero_of_the_shifts": "The blank only adds HfO₂ to HfO₂, which should shift nothing, yet its vacuum step lies 0.26 ± 0.05 V from that of the stack with no layer, for an unknown cause. So the zero of these shifts is unsure by about that much, and those from the blank were mostly more negative than the measured ones.", "threshold_shift_of_all_cells_V": {"mean": -0.335, "standard_error": 0.084, "cells": 124, "mean_from_the_stack_with_no_layer": -0.061}, "r2SCAN": {"vacuum_step_hafnia_less_silica_eV": -1.39, "slab_gap_eV": 2.423, "highest_filled_state_shares": {"Si": 0.0, "O": 0.95, "Hf": 0.05, "P": 0.0, "Mo": 0.0}, "lowest_empty_state_shares": {"Si": 0.01, "O": 0.39, "Hf": 0.0, "P": 0.01, "Mo": 0.6}, "threshold_shift_V": 0.143, "largest_force_left_eV_per_angstrom": 0.071, "dopants": {"Mo": {"effective_coordination_number": 3.91, "oxygen_bond_angstrom": 1.776, "share_of_its_oxygens_on_Si": 0.12, "share_of_its_oxygens_on_Hf": 0.12}, "P": {"effective_coordination_number": 3.94, "oxygen_bond_angstrom": 1.535, "share_of_its_oxygens_on_Si": 0.0, "share_of_its_oxygens_on_Hf": 0.67}}, "Si_O_Si_bridges": 47, "oxygens_on_one_Si": 2, "O_O_bonds": 0}, "structure_from_the_learned_potentials": {"cell_angstrom": [10.5, 10.5, 31.0], "elements": "Si O O O O O O Si O Si O O Si O Si Si O O O O O O O Si O Si Si Si O Si O O Si O Si O O O Si Si O O O O O O Si Si O O O O O O Si Si O O O O O Si Si O O O O Si O Si O Si Hf O O Hf O O Hf Hf Hf O O Hf O O Hf O O O O O O Hf Hf O O Hf O O O O O O O O Hf O O Hf O O Hf Hf O O Hf O O O O O O Hf O Hf O O O Hf O O O Hf Hf Hf Hf O O O O O Hf Hf P O O Mo Mo O O O P O O O O O O O O Mo O O O O O P O O P O O Mo", "tags": "111010101010111010011001010101100011111010010110000111001101001101000001211112221112221121212212111211121112221221221211222121111212212121212222111111111111111111111111111111", "positions_angstrom": [[7.221, 4.016, 12.16], [2.407, 10.37, 11.533], [0.14, 3.929, 12.058], [4.388, 4.452, 6.335], [2.435, 7.683, 11.774], [7.135, 4.186, 6.268], [2.326, 2.518, 12.043], [8.097, 5.47, 6.644], [6.897, 2.454, 12.385], [2.338, 1.19, 6.08], [6.399, 1.239, 10.095], [5.652, 2.505, 7.713], [5.567, 7.324, 9.876], [7.003, 6.582, 10.09], [9.847, 5.186, 12.668], [0.326, 8.301, 8.705], [8.126, 8.33, 11.998], [5.387, 7.601, 8.313], [7.51, 8.94, 7.246], [6.623, 10.32, 12.477], [3.763, 5.984, 12.98], [2.685, 3.723, 8.048], [7.8, 0.941, 7.837], [1.464, 3.618, 11.22], [9.202, 10.196, 5.691], [6.157, 1.177, 11.722], [0.176, 9.542, 6.022], [3.165, 6.274, 11.513], [9.549, 5.746, 5.943], [3.151, 1.295, 11.366], [0.18, 8.93, 11.849], [5.148, 8.707, 6.051], [6.307, 1.23, 8.484], [0.181, 9.492, 7.637], [1.674, 8.977, 11.214], [6.024, 4.993, 12.611], [9.529, 8.146, 9.673], [4.318, 6.448, 10.393], [7.342, 5.177, 9.372], [5.132, 10.328, 6.307], [8.433, 4.556, 13.077], [1.743, 5.409, 6.107], [5.978, 4.854, 8.549], [2.235, 5.039, 11.031], [0.517, 6.892, 7.914], [3.367, 1.677, 9.787], [5.288, 6.145, 13.493], [0.481, 6.482, 6.34], [0.49, 7.967, 5.555], [2.345, 2.781, 5.622], [3.814, 0.568, 5.762], [5.716, 8.654, 10.783], [1.594, 8.73, 9.608], [9.808, 6.387, 11.598], [2.765, 4.144, 6.477], [6.256, 7.944, 6.982], [7.633, 4.141, 10.573], [5.909, 7.643, 13.205], [8.501, 5.274, 8.219], [4.586, 1.269, 12.046], [6.557, 0.323, 5.645], [7.849, 10.387, 6.575], [6.582, 8.73, 12.169], [9.675, 8.079, 17.914], [1.267, 0.123, 5.45], [1.094, 2.882, 9.802], [5.297, 0.058, 7.933], [2.272, 2.344, 8.793], [1.971, 1.234, 7.663], [5.749, 4.013, 7.159], [7.004, 6.656, 6.364], [9.499, 7.956, 11.293], [9.982, 2.224, 25.115], [1.975, 0.632, 21.886], [6.886, 3.998, 21.855], [0.284, 5.814, 21.432], [9.942, 0.419, 21.565], [3.584, 3.973, 25.541], [2.142, 7.472, 24.02], [4.733, 5.722, 25.107], [2.878, 3.955, 19.939], [4.738, 0.317, 21.582], [7.196, 7.424, 21.897], [9.981, 5.724, 25.123], [5.982, 5.722, 23.523], [6.024, 0.471, 25.489], [0.537, 2.271, 21.442], [4.062, 5.439, 20.632], [8.833, 7.475, 25.55], [6.07, 4.509, 17.143], [8.836, 0.48, 25.549], [4.619, 7.704, 21.389], [8.834, 3.972, 25.545], [4.731, 9.219, 25.113], [0.74, 9.334, 21.415], [0.732, 9.217, 23.538], [4.333, 2.522, 20.304], [8.614, 0.65, 19.963], [4.122, 3.229, 15.54], [0.776, 3.975, 25.488], [7.716, 6.359, 17.773], [0.555, 1.473, 17.244], [9.84, 3.974, 21.784], [3.26, 9.22, 23.726], [3.503, 4.365, 17.965], [1.116, 3.604, 15.028], [2.928, 7.23, 20.13], [8.512, 2.225, 23.726], [0.776, 0.474, 25.488], [7.398, 7.474, 24.016], [2.476, 9.215, 20.353], [3.584, 7.472, 25.54], [9.983, 9.223, 25.125], [5.851, 5.977, 21.34], [8.511, 9.226, 23.739], [3.256, 5.722, 23.724], [8.371, 3.813, 20.294], [0.739, 2.223, 23.532], [1.855, 2.205, 19.875], [7.229, 0.469, 21.892], [0.73, 5.727, 23.536], [3.263, 2.221, 23.731], [6.025, 3.979, 25.488], [5.882, 2.03, 21.483], [3.585, 0.47, 25.544], [6.101, 9.184, 21.339], [1.936, 3.901, 21.862], [5.21, 5.818, 15.081], [6.095, 8.763, 17.266], [7.399, 0.475, 24.021], [1.79, 7.352, 21.909], [8.51, 5.725, 23.735], [6.024, 7.468, 25.484], [8.52, 7.504, 19.438], [7.396, 3.975, 24.016], [3.237, 0.627, 20.235], [4.731, 2.222, 25.12], [1.591, 7.642, 18.411], [5.985, 2.228, 23.537], [10.062, 7.817, 20.848], [0.775, 7.474, 25.498], [5.985, 9.218, 23.531], [2.146, 3.972, 24.015], [2.148, 0.471, 24.017], [1.103, 0.233, 17.984], [0.017, 5.78, 14.029], [6.582, 4.993, 19.566], [7.124, 10.334, 16.626], [0.222, 2.019, 15.41], [2.589, 0.34, 18.228], [0.264, 10.39, 19.219], [0.758, 0.836, 14.348], [7.176, 4.985, 18.089], [8.256, 3.928, 18.19], [5.119, 9.707, 19.391], [0.884, 9.575, 16.924], [2.702, 5.59, 15.779], [7.997, 9.819, 15.275], [0.131, 4.965, 17.026], [1.566, 5.591, 19.919], [6.329, 7.582, 19.511], [0.92, 5.427, 15.62], [4.151, 7.564, 18.397], [9.716, 2.377, 19.874], [7.881, 9.295, 20.126], [9.07, 5.726, 20.207], [8.248, 0.387, 17.935], [5.384, 8.411, 18.577], [7.17, 2.095, 19.976], [9.066, 2.218, 15.184], [0.606, 8.07, 17.385], [0.694, 7.351, 16.04], [6.052, 1.06, 16.173], [4.325, 4.655, 16.355]]}, "structure_after_r2SCAN": {"cell_angstrom": [10.5, 10.5, 31.0], "elements": "Si O O O O O O Si O Si O O Si O Si Si O O O O O O O Si O Si Si Si O Si O O Si O Si O O O Si Si O O O O O O Si Si O O O O O O Si Si O O O O O Si Si O O O O Si O Si O Si Hf O O Hf O O Hf Hf Hf O O Hf O O Hf O O O O O O Hf Hf O O Hf O O O O O O O O Hf O O Hf O O Hf Hf O O Hf O O O O O O Hf O Hf O O O Hf O O O Hf Hf Hf Hf O O O O O Hf Hf P O O Mo Mo O O O P O O O O O O O O Mo O O O O O P O O P O O Mo", "tags": "111010101010111010011001010101100011111010010110000111001101001101000001211112221112221121212212111211121112221221221211222121111212212121212222111111111111111111111111111111", "positions_angstrom": [[7.322, 4.065, 12.136], [2.571, 10.294, 11.491], [0.154, 3.946, 12.011], [4.388, 4.452, 6.335], [2.406, 7.615, 11.781], [7.135, 4.186, 6.268], [2.283, 2.427, 12.031], [8.097, 5.47, 6.644], [6.96, 2.515, 12.378], [2.338, 1.19, 6.08], [6.416, 1.279, 10.092], [5.652, 2.505, 7.713], [5.599, 7.354, 9.875], [7.025, 6.595, 10.076], [9.951, 5.185, 12.754], [0.326, 8.301, 8.705], [8.18, 8.416, 11.954], [5.387, 7.601, 8.313], [7.51, 8.94, 7.246], [6.653, 10.388, 12.459], [3.876, 6.046, 13.046], [2.685, 3.723, 8.048], [7.8, 0.941, 7.837], [1.491, 3.587, 11.223], [9.202, 10.196, 5.691], [6.195, 1.252, 11.717], [0.176, 9.542, 6.022], [3.232, 6.256, 11.568], [9.549, 5.746, 5.943], [3.197, 1.275, 11.349], [0.249, 9.009, 11.831], [5.148, 8.707, 6.051], [6.307, 1.23, 8.484], [0.181, 9.492, 7.637], [1.739, 8.954, 11.194], [6.111, 5.074, 12.469], [9.569, 8.11, 9.71], [4.366, 6.489, 10.445], [7.35, 5.185, 9.365], [5.132, 10.328, 6.307], [8.497, 4.6, 13.111], [1.743, 5.409, 6.107], [5.978, 4.854, 8.549], [2.366, 4.961, 11.124], [0.517, 6.892, 7.914], [3.381, 1.687, 9.776], [5.448, 6.21, 13.422], [0.481, 6.482, 6.34], [0.49, 7.967, 5.555], [2.345, 2.781, 5.622], [3.814, 0.568, 5.762], [5.777, 8.716, 10.728], [1.62, 8.707, 9.59], [9.905, 6.47, 11.785], [2.765, 4.144, 6.477], [6.256, 7.944, 6.982], [7.732, 4.169, 10.555], [5.982, 7.726, 13.141], [8.501, 5.274, 8.219], [4.627, 1.367, 12.044], [6.557, 0.323, 5.645], [7.849, 10.387, 6.575], [6.641, 8.812, 12.109], [10.612, 7.936, 17.727], [1.267, 0.123, 5.45], [1.101, 2.892, 9.794], [5.297, 0.058, 7.933], [2.272, 2.344, 8.793], [1.971, 1.234, 7.663], [5.749, 4.013, 7.159], [7.004, 6.656, 6.364], [9.577, 7.997, 11.338], [10.906, 2.051, 24.909], [2.901, 0.445, 21.681], [7.824, 3.821, 21.631], [1.197, 5.64, 21.22], [10.872, 0.246, 21.306], [4.508, 3.8, 25.335], [3.066, 7.299, 23.814], [5.657, 5.548, 24.902], [3.803, 3.763, 19.8], [5.67, 0.138, 21.368], [8.126, 7.251, 21.679], [10.904, 5.55, 24.917], [6.906, 5.549, 23.317], [6.948, 0.298, 25.283], [1.442, 2.089, 21.229], [4.982, 5.267, 20.47], [9.756, 7.302, 25.344], [6.889, 4.514, 16.888], [9.76, 0.307, 25.343], [5.555, 7.542, 21.165], [9.757, 3.799, 25.339], [5.655, 9.046, 24.907], [1.665, 9.157, 21.213], [1.656, 9.044, 23.332], [5.257, 2.344, 20.136], [9.566, 0.483, 19.668], [5.017, 3.081, 15.354], [1.699, 3.802, 25.282], [8.646, 6.201, 17.562], [1.514, 1.28, 16.98], [10.752, 3.797, 21.552], [4.184, 9.047, 23.52], [4.388, 4.176, 17.842], [1.62, 3.397, 14.746], [3.857, 7.048, 19.926], [9.435, 2.052, 23.52], [1.7, 0.3, 25.282], [8.321, 7.301, 23.81], [3.386, 9.034, 20.132], [4.508, 7.298, 25.334], [10.907, 9.05, 24.919], [6.771, 5.806, 21.147], [9.434, 9.053, 23.533], [4.18, 5.549, 23.518], [9.283, 3.646, 20.041], [1.663, 2.05, 23.326], [2.774, 2.02, 19.679], [8.152, 0.294, 21.702], [1.654, 5.553, 23.33], [4.187, 2.048, 23.525], [6.949, 3.805, 25.282], [6.826, 1.851, 21.277], [4.509, 0.297, 25.338], [7.041, 9.026, 21.126], [2.857, 3.716, 21.676], [5.646, 5.871, 14.995], [7.004, 8.609, 17.043], [8.322, 0.302, 23.815], [2.713, 7.18, 21.7], [9.433, 5.552, 23.529], [6.948, 7.295, 25.278], [9.44, 7.335, 19.229], [8.319, 3.802, 23.81], [4.168, 0.442, 20.029], [5.655, 2.049, 24.914], [2.524, 7.418, 18.16], [6.909, 2.055, 23.332], [10.984, 7.643, 20.643], [1.698, 7.301, 25.292], [6.909, 9.045, 23.325], [3.07, 3.798, 23.809], [3.071, 0.298, 23.811], [2.059, 0.05, 17.741], [0.252, 5.551, 14.122], [7.471, 4.851, 19.344], [8.011, 10.162, 16.357], [0.868, 1.779, 15.225], [3.538, 0.17, 18.005], [1.2, 10.222, 18.963], [1.287, 0.587, 14.122], [8.031, 4.854, 17.856], [9.052, 3.74, 17.926], [6.042, 9.56, 19.168], [1.854, 9.375, 16.688], [3.294, 5.144, 15.714], [8.792, 9.631, 14.955], [0.833, 4.79, 16.946], [2.489, 5.411, 19.733], [7.264, 7.446, 19.29], [1.514, 5.194, 15.479], [5.079, 7.403, 18.196], [10.643, 2.223, 19.625], [8.83, 9.142, 19.916], [10.004, 5.549, 19.966], [9.174, 0.196, 17.654], [6.306, 8.261, 18.363], [8.103, 1.9, 19.758], [9.687, 1.919, 15.212], [1.529, 7.884, 17.161], [1.537, 7.148, 15.819], [6.903, 0.869, 15.957], [5.084, 4.506, 16.203]]}, "run_times": ["melt and quench of 2 cells with the learned potential PET-MAD, 64 runs (174 atoms): 2,265 to 5,448 s each on 4 vCPUs (AMD EPYC, Intel Xeon).", "r²SCAN relaxation, 127 runs (174 atoms): 117 to 1,138 s each on 16 vCPUs (AMD EPYC, Intel Xeon).", "HSE06 single point, 4 runs (174 atoms): 547 to 857 s each on 16 vCPUs (AMD EPYC)."]}